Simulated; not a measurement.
{"material": "amorphous SiO₂/largely crystalline HfO₂ with an oxide layer of 50% Gd and 50% Nb", "family": "dipole layers between amorphous silica and largely crystalline hafnia", "design": {"dopant": "Nb", "codopant": "Gd", "share": 50}, "added_cations_1e14_per_cm2": {"Gd": 3.63, "Nb": 3.63}, "method": "Learned potentials made this structure. NEP89 quenched the two films, and PET-MAD relaxed them, and then, with every mass set to 25 u, melted the middle of the stack at 5000 K, held it at 3200 K for 4.5 ps, cooled it to 1400 K in 9 ps and then to 100 K, and relaxed it. r²SCAN in VASP at 420 eV (PAW, Γ point, dipole correction) then relaxed it for up to 12 steps, towards 0.12 eV/Å. Atoms tagged 0 stayed where the potentials put them, and those tagged 2 moved as one body. A threshold shift is the vacuum step of a blank, which is the same stack with a layer of HfO₂, less this stack's. The learned potential is poor for open 4f shells, so it melted Y in place of Gd, and only the DFT relaxation tells the two apart. There Gd is trivalent, with its 4f electrons held in the core, so their levels are left out of the gap. Our DFT code has no PAW file of Eu, Gd or Yb with 4f in the core, so VASP calculated these cells. The undoped ones are our DFT code's.", "check_against_measurements": "This method missed its check: for six elements, differences between mean shifts were 0.32 V off, where 0.25 was allowed and predicting no change gives 0.44. That supports a large change's direction, and not its size. The other quantities are unchecked. Measured with Gd alone, in other stacks: about −0.35 V from a cap of unknown dose, though +0.11 V without the gate's silicon overlayer (Caraveo-Frescas et al., Applied Physics Letters, 2012). No measured shift was compared for Nb.", "limits": "There is no silicon channel, gate metal or fixed charge, and the layer was put at the interface by hand. The potentials have no explicit long-range electrostatics. PET-MAD's energies favour large dipoles more than r²SCAN's do, so it probably exaggerates differences between layers. The slab's free faces can set its gap. The melt's height is fixed by an assumed volume for each oxide, which the added thickness mostly repeats.", "note": "This is one small glass. Its step scatters from glass to glass by 0.6 to 1.2 V, depending on the layer, so only the mean of many is a prediction. A state's shares are of its weight inside VASP's PAW spheres, and another division would give other shares.", "zero_of_the_shifts": "The blank only adds HfO₂ to HfO₂, which should shift nothing, yet its vacuum step lies 0.26 ± 0.05 V from that of the stack with no layer, for an unknown cause. So the zero of these shifts is unsure by about that much, and those from the blank were mostly more negative than the measured ones. This layer's mean shift is negative from the blank and positive from the stack with no layer, so the calculation doesn't show which way it moves a threshold.", "threshold_shift_of_all_cells_V": {"mean": -0.213, "standard_error": 0.074, "cells": 127, "mean_from_the_stack_with_no_layer": 0.05}, "r2SCAN": {"vacuum_step_hafnia_less_silica_eV": -1.452, "slab_gap_eV": 3.409, "highest_filled_state_shares": {"O": 0.9, "Si": 0.0, "Hf": 0.08, "Nb": 0.01, "Gd": 0.02}, "lowest_empty_state_shares": {"O": 0.13, "Si": 0.0, "Hf": 0.07, "Nb": 0.78, "Gd": 0.02}, "threshold_shift_V": -0.238, "largest_force_left_eV_per_angstrom": 0.092, "dopants": {"Gd": {"effective_coordination_number": 5.54, "oxygen_bond_angstrom": 2.26, "share_of_its_oxygens_on_Si": 0.3, "share_of_its_oxygens_on_Hf": 0.55}, "Nb": {"effective_coordination_number": 4.55, "oxygen_bond_angstrom": 1.927, "share_of_its_oxygens_on_Si": 0.17, "share_of_its_oxygens_on_Hf": 0.67}}, "Si_O_Si_bridges": 44, "oxygens_on_one_Si": 8, "O_O_bonds": 0}, "structure_from_the_learned_potentials": {"cell_angstrom": [10.5, 10.5, 29.0], "elements": "O O O O O O O O O Si O O Si Si O Si Si Si O O O O O O O Si O O O O O Si O O O O O O O O O O Si Si Si O Si O O O Si O O O Si Si O O Si Si Si O Si O Si Si O O Si O Si Si O Hf O O O O O O O Hf Hf O O O Hf Hf O Hf O O O Hf Hf O Hf O O O Hf O O O O O O Hf O O O O Hf O O Hf O Hf Hf O O O O Hf O Hf O O O O O Hf O Hf Hf O Hf Hf O Hf O Hf O O O Nb O O Nb O Gd Nb O O O O O Gd O O Gd O O Nb Gd O O O", "tags": "100100010010101110101101110110001101111000110010000000101110111110110000222121121221112121122211111112121211212221111122122112111222221221222122111111111111111111111111", "positions_angstrom": [[2.126, 2.338, 10.106], [7.977, 2.748, 6.648], [0.426, 9.484, 7.23], [6.428, 5.946, 14.317], [2.584, 2.646, 5.52], [4.185, 0.449, 5.981], [9.515, 9.741, 5.043], [1.371, 5.646, 9.501], [2.039, 4.202, 7.547], [7.746, 1.691, 7.843], [10.363, 9.794, 12.118], [6.371, 1.012, 7.386], [3.153, 1.818, 8.945], [0.568, 9.525, 5.604], [3.742, 0.854, 14.85], [5.064, 4.388, 9.138], [0.801, 5.052, 12.775], [9.56, 9.828, 8.018], [6.469, 10.424, 10.052], [1.297, 8.131, 5.106], [8.973, 6.236, 9.64], [3.942, 0.518, 9.506], [8.597, 4.931, 5.406], [6.093, 2.17, 11.489], [7.59, 2.17, 9.381], [1.778, 2.428, 11.695], [0.085, 3.268, 6.018], [10.267, 5.319, 11.522], [5.018, 4.41, 10.767], [8.351, 9.051, 7.262], [9.152, 0.88, 7.848], [5.559, 10.349, 6.639], [2.933, 1.597, 12.47], [0.424, 7.716, 10.61], [2.138, 6.81, 7.282], [0.321, 1.852, 12.096], [9.438, 9.472, 9.606], [5.283, 3.602, 13.467], [1.871, 3.94, 12.277], [9.245, 4.48, 7.99], [2.243, 1.184, 7.673], [7.773, 6.522, 7.357], [0.023, 6.214, 10.199], [4.46, 8.962, 12.207], [9.147, 3.828, 6.482], [1.614, 5.299, 5.223], [3.684, 0.471, 13.295], [8.038, 7.598, 5.021], [1.598, 0.23, 5.271], [6.657, 4.666, 8.617], [1.607, 3.85, 6.028], [4.051, 5.562, 8.54], [10.165, 6.702, 6.386], [6.602, 9.758, 5.5], [7.146, 1.277, 10.673], [1.216, 6.734, 5.947], [9.38, 0.735, 14.132], [4.889, 7.733, 13.13], [5.066, 9.858, 9.449], [2.69, 1.112, 6.103], [5.956, 3.723, 11.939], [1.394, 6.461, 13.235], [9.709, 8.716, 11.055], [4.57, 8.757, 10.603], [9.714, 0.738, 12.546], [8.066, 5.465, 8.538], [4.333, 2.965, 8.66], [8.382, 0.932, 11.645], [8.619, 6.443, 5.985], [5.19, 9.317, 7.871], [2.451, 5.576, 8.295], [8.099, 9.102, 5.65], [5.633, 3.941, 22.162], [4.164, 7.442, 23.549], [2.868, 2.194, 23.924], [5.609, 8.406, 16.127], [5.31, 9.191, 23.975], [7.022, 5.739, 20.315], [1.833, 2.124, 20.3], [8.163, 3.943, 21.972], [0.848, 5.495, 16.511], [6.75, 5.691, 22.453], [1.499, 2.194, 22.449], [4.338, 2.28, 19.864], [9.545, 5.691, 20.104], [2.386, 6.668, 18.145], [1.5, 9.193, 22.447], [0.522, 5.645, 18.641], [0.061, 2.191, 23.976], [3.152, 0.553, 19.772], [9.448, 2.184, 20.072], [2.869, 9.196, 23.922], [2.867, 5.697, 23.923], [4.163, 0.441, 23.552], [8.345, 3.938, 19.849], [2.437, 1.162, 17.816], [3.158, 3.971, 19.891], [3.201, 6.862, 15.352], [7.38, 7.253, 18.096], [9.656, 4.063, 18.156], [6.201, 9.2, 18.076], [2.913, 7.443, 21.965], [2.377, 9.213, 20.117], [5.308, 5.69, 23.975], [9.957, 7.372, 18.204], [8.118, 5.694, 23.929], [6.969, 2.21, 20.292], [5.851, 2.131, 18.512], [0.383, 3.944, 22.163], [7.006, 9.138, 20.046], [0.384, 7.444, 22.162], [0.062, 9.193, 23.975], [9.414, 7.443, 23.555], [6.878, 3.98, 18.407], [7.149, 0.599, 18.232], [5.737, 5.745, 18.739], [0.39, 2.102, 16.174], [2.875, 5.172, 16.737], [4.162, 3.94, 23.553], [8.164, 0.443, 21.97], [9.546, 9.196, 20.176], [8.12, 2.195, 23.93], [8.165, 7.442, 21.971], [9.91, 0.077, 15.959], [1.755, 5.713, 20.355], [6.751, 2.193, 22.455], [4.73, 0.038, 18.592], [2.743, 3.384, 15.717], [10.164, 4.551, 13.8], [2.913, 0.443, 21.966], [5.635, 0.443, 22.163], [9.416, 0.441, 23.553], [0.385, 0.443, 22.159], [1.499, 5.694, 22.449], [3.181, 7.337, 19.844], [5.31, 2.192, 23.979], [6.751, 9.192, 22.452], [8.529, 0.368, 19.783], [5.637, 7.442, 22.162], [9.413, 3.942, 23.556], [8.119, 9.195, 23.928], [8.553, 7.515, 19.911], [2.911, 3.943, 21.968], [0.061, 5.693, 23.977], [1.814, 4.012, 18.362], [2.321, 1.557, 15.998], [7.325, 4.522, 12.003], [10.312, 8.536, 15.624], [5.102, 7.095, 14.98], [4.364, 5.659, 20.272], [1.646, 8.174, 14.403], [5.948, 3.918, 15.237], [8.613, 7.873, 11.882], [9.802, 0.42, 17.979], [5.095, 10.412, 12.673], [5.084, 5.478, 16.298], [5.48, 2.601, 16.472], [8.377, 5.997, 13.025], [8.706, 6.263, 15.47], [8.079, 9.331, 16.545], [9.785, 4.126, 15.832], [4.886, 7.697, 18.78], [1.393, 10.429, 15.361], [8.916, 7.645, 16.637], [0.434, 2.217, 18.54], [7.703, 3.628, 15.242], [4.247, 4.368, 18.207], [2.968, 9.447, 12.946]]}, "structure_after_r2SCAN": {"cell_angstrom": [10.5, 10.5, 29.0], "elements": "O O O O O O O O O Si O O Si Si O Si Si Si O O O O O O O Si O O O O O Si O O O O O O O O O O Si Si Si O Si O O O Si O O O Si Si O O Si Si Si O Si O Si Si O O Si O Si Si O Hf O O O O O O O Hf Hf O O O Hf Hf O Hf O O O Hf Hf O Hf O O O Hf O O O O O O Hf O O O O Hf O O Hf O Hf Hf O O O O Hf O Hf O O O O O Hf O Hf Hf O Hf Hf O Hf O Hf O O O Nb O O Nb O Gd Nb O O O O O Gd O O Gd O O Nb Gd O O O", "tags": "100100010010101110101101110110001101111000110010000000101110111110110000222121121221112121122211111112121211212221111122122112111222221221222122111111111111111111111111", "positions_angstrom": [[2.17, 2.358, 10.043], [7.977, 2.748, 6.648], [0.426, 9.484, 7.23], [6.578, 5.963, 14.177], [2.584, 2.646, 5.52], [4.185, 0.449, 5.981], [9.515, 9.741, 5.043], [1.383, 5.659, 9.488], [2.039, 4.202, 7.547], [7.746, 1.691, 7.843], [10.426, 9.832, 12.084], [6.371, 1.012, 7.386], [3.193, 1.823, 8.903], [0.568, 9.525, 5.604], [3.972, 0.844, 14.704], [5.068, 4.384, 9.1], [0.945, 5.078, 12.653], [9.56, 9.828, 8.018], [6.528, 10.42, 10.018], [1.297, 8.131, 5.106], [8.971, 6.25, 9.634], [4.003, 0.55, 9.492], [8.597, 4.931, 5.406], [6.109, 2.15, 11.461], [7.594, 2.198, 9.366], [1.874, 2.451, 11.628], [0.085, 3.268, 6.018], [10.338, 5.319, 11.454], [5.005, 4.386, 10.726], [8.351, 9.051, 7.262], [9.152, 0.88, 7.848], [5.559, 10.349, 6.639], [3.05, 1.635, 12.39], [0.449, 7.744, 10.559], [2.138, 6.81, 7.282], [0.422, 1.883, 12.042], [9.452, 9.496, 9.601], [5.321, 3.639, 13.38], [2.009, 3.972, 12.157], [9.245, 4.48, 7.99], [2.243, 1.184, 7.673], [7.773, 6.522, 7.357], [0.036, 6.246, 10.149], [4.546, 8.955, 12.083], [9.147, 3.828, 6.482], [1.614, 5.299, 5.223], [3.842, 0.492, 13.147], [8.038, 7.598, 5.021], [1.598, 0.23, 5.271], [6.657, 4.666, 8.617], [1.607, 3.85, 6.028], [4.051, 5.562, 8.54], [10.165, 6.702, 6.386], [6.602, 9.758, 5.5], [7.186, 1.279, 10.65], [1.216, 6.734, 5.947], [9.475, 0.834, 14.072], [4.976, 7.723, 12.987], [5.113, 9.88, 9.417], [2.69, 1.112, 6.103], [5.994, 3.72, 11.856], [1.543, 6.493, 13.067], [9.752, 8.751, 11.039], [4.611, 8.728, 10.491], [9.793, 0.791, 12.484], [8.066, 5.465, 8.538], [4.359, 2.968, 8.586], [8.453, 0.971, 11.594], [8.619, 6.443, 5.985], [5.19, 9.317, 7.871], [2.451, 5.576, 8.295], [8.099, 9.102, 5.65], [5.936, 4.009, 21.973], [4.466, 7.509, 23.36], [3.171, 2.262, 23.736], [5.836, 8.489, 15.984], [5.613, 9.259, 23.786], [7.291, 5.801, 20.138], [2.131, 2.202, 20.142], [8.466, 4.01, 21.783], [1.057, 5.552, 16.368], [7.053, 5.759, 22.264], [1.802, 2.262, 22.261], [4.596, 2.358, 19.69], [9.809, 5.772, 19.953], [2.618, 6.748, 17.981], [1.803, 9.261, 22.258], [0.767, 5.724, 18.493], [0.364, 2.259, 23.787], [3.438, 0.622, 19.614], [9.688, 2.245, 19.929], [3.172, 9.264, 23.733], [3.17, 5.765, 23.734], [4.466, 0.509, 23.363], [8.6, 4.01, 19.686], [2.7, 1.176, 17.681], [3.423, 4.045, 19.721], [3.374, 6.898, 15.237], [7.603, 7.307, 17.943], [9.91, 4.136, 18.053], [6.458, 9.277, 17.913], [3.216, 7.511, 21.776], [2.653, 9.282, 19.961], [5.611, 5.758, 23.786], [10.194, 7.427, 18.039], [8.421, 5.762, 23.74], [7.233, 2.297, 20.129], [6.112, 2.188, 18.377], [0.686, 4.011, 21.974], [7.282, 9.2, 19.871], [0.687, 7.511, 21.973], [0.365, 9.261, 23.786], [9.717, 7.51, 23.366], [7.13, 4.048, 18.236], [7.4, 0.673, 18.084], [5.984, 5.814, 18.589], [0.606, 2.145, 16.046], [3.084, 5.23, 16.606], [4.465, 4.008, 23.364], [8.466, 0.51, 21.781], [9.807, 9.258, 19.988], [8.422, 2.262, 23.741], [8.468, 7.509, 21.782], [10.105, 0.147, 15.836], [2.028, 5.787, 20.18], [7.054, 2.261, 22.266], [5.012, 0.102, 18.48], [2.978, 3.454, 15.564], [10.359, 4.541, 13.701], [3.216, 0.511, 21.777], [5.938, 0.511, 21.974], [9.719, 0.509, 23.364], [0.688, 0.51, 21.97], [1.801, 5.762, 22.26], [3.445, 7.412, 19.66], [5.613, 2.26, 23.79], [7.054, 9.26, 22.263], [8.786, 0.427, 19.613], [5.94, 7.51, 21.973], [9.716, 4.01, 23.367], [8.422, 9.263, 23.739], [8.817, 7.584, 19.742], [3.214, 4.011, 21.779], [0.363, 5.761, 23.788], [2.068, 4.101, 18.21], [2.563, 1.604, 15.847], [7.376, 4.495, 11.862], [10.483, 8.63, 15.469], [5.276, 7.153, 14.851], [4.624, 5.743, 20.099], [1.806, 8.2, 14.272], [6.086, 3.939, 15.116], [8.665, 7.909, 11.87], [10.027, 0.474, 17.837], [5.232, 10.389, 12.526], [5.264, 5.54, 16.166], [5.669, 2.591, 16.366], [8.491, 5.953, 12.92], [8.893, 6.288, 15.31], [8.271, 9.415, 16.432], [9.946, 4.142, 15.73], [5.141, 7.767, 18.608], [1.568, 10.503, 15.191], [9.099, 7.691, 16.485], [0.7, 2.274, 18.406], [7.864, 3.667, 15.014], [4.494, 4.442, 18.055], [3.078, 9.494, 12.788]]}, "run_times": ["melt and quench of 2 cells with the learned potential PET-MAD, 64 runs (168 atoms): 2,176 to 6,065 s each on 4 vCPUs (AMD EPYC, Intel Xeon).", "r²SCAN relaxation in VASP, 128 runs (168 atoms): 936 to 8,833 s each on 16 vCPUs (AMD EPYC, Intel Xeon).", "HSE06 single point in VASP, 4 runs (168 atoms): 1,689 to 2,091 s each on 16 vCPUs (AMD EPYC)."]}